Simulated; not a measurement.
{"formula": "CoO", "space_group": "R-3m", "property": "electronic permittivity and Born charges", "method": {"name": "HSE06 perturbation theory, with the ions held, on the structure from r²SCAN+U (U = 2.3 eV on Co), in its magnetic order", "program": "dft", "known_error": "In our tests of HSE06 on 15 magnetic insulators, beside four in which it gave no value or didn't finish, the electronic permittivity was typically 6% from the measured one, and no crystal's mean error was much over 10%, except in two compounds of Eu, whose values were 20 and 51% too high."}, "notes": ["The indices and the reflectance, at normal incidence, hold well below the gap and above the vibrations, and the polarisability is by Clausius and Mossotti's relation. A single permittivity is a mean over directions, and the single index and the reflectance follow from the mean electronic permittivity. The principal indices are listed lowest first, and the birefringence is their spread.", "Tensors have x along a and y in the plane of a and b, and a Born tensor is that of the atom at its site's listed position, with a row for each direction of the field.", "The structure's stability wasn't tested in HSE06.", "The remaining notes are on the crystal's structure and ground state.", "In our tests on oxides, the gap in r²SCAN with a U missed measured ones by 0.5 eV on average, and was about as often too wide as too narrow.", "r²SCAN+U can choose the wrong magnetic order, or give one to a crystal that really has none.", "With a U, an order of the d orbitals can distort a crystal far more than it really does."], "caution": "The crystal's structure or ground state is in some doubt; see the notes after the results.", "structure": {"cell": {"a": 3.025, "c": 7.321}, "sites": [["Co", "3a", 0, 0, 0], ["O", "3b", 0, 0, 0.5]], "relaxed_in": "r²SCAN+U (U = 2.3 eV on Co)", "starting_structure": "a measured one from the Crystallography Open Database"}, "values": {"electronic_permittivity": 4.91, "refractive_index": 2.22, "principal_refractive_indices": [2.208, 2.22, 2.22], "birefringence": 0.012, "reflectance_below_the_gap": 0.143, "electronic_polarisability_Å3_per_formula_unit": 2.61, "electronic_permittivity_tensor": [[4.93, 0, 0], [0, 4.93, 0], [0, 0, 4.88]], "born_charges_e": [{"site": "Co", "mean": 2.26, "tensor": [[2.21, 0, 0], [0, 2.21, 0], [0, 0, 2.34]]}, {"site": "O", "mean": -2.26, "tensor": [[-2.21, 0, 0], [0, -2.21, 0], [0, 0, -2.34]]}]}, "measured": ["The measured electronic permittivity is 5, at room temperature, by infrared reflectivity, on a single crystal (Kant et al., arXiv:0809.0997, 2008).", "Measured on CoO (rocksalt, paramagnetic, Fm-3m): electronic permittivity 5 (single crystal, 300 K, infrared reflectivity fit up to 2000 cm-1).", "Measured on CoO (Fm-3m): electronic permittivity 5.3 (295 K).", "Measured on CoO (Fm-3m): electronic permittivity 4.98 (295 K, infrared reflectivity).", "Measured on CoO (B1, Fm-3m): refractive index 2.33 (at 589 nm)."], "ground_state": {"method": "r²SCAN+U", "program": "dft", "energy_above_hull_meV_per_atom": 0, "magnetic_order": "antiferromagnetic"}, "notes_on_the_results": {"notes": ["The remaining notes are on the crystal's structure and ground state.", "The crystal's structure is within 0.1 Å of space group Fm-3m.", "The crystal's relaxation began in space group Fm-3m with 2 atoms in the primitive cell, and didn't keep that symmetry.", "The lowest calculated mixture of competing phases rests on the fitted energy of Co, with which that metal's compounds are usually off by 0.1 eV for each of its atoms, and seldom by over 0.3. Alloys and other metal-rich compounds of Co are left out in r²SCAN+U, and one of them might lower the mixture."]}, "run_times": {"this_property": ["HSE06 single point (4 atoms, 64 k-points, spin-polarised): 17 s on 16 vCPUs (Intel Xeon).", "HSE06 DFPT permittivity and Born charges with their ground state (4 atoms, 64 k-points, 128-point k-mesh for the field's response in a reduced basis, 1,536-point k-mesh for the sum of the electric susceptibility, 48-point k-mesh for the exact exchange in that response, spin-polarised): 6.5 min on 16 vCPUs (Intel Xeon).", "Together these used 1.8 vCPU-hours."]}}